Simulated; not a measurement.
{"formula": "K3HoV2O8", "space_group": "P-3m1", "property": "band gap under pressure", "method": {"name": "r²SCAN, from cells of slightly less and more volume with the shape and atoms relaxed, at 0 K", "program": "our DFT code", "known_error": "In our tests of r²SCAN on nine mostly stiff crystals without moments, the gap's dE/d ln V was on average 1.0 eV from the measured one and its dE/dP 7 meV per GPa, though a soft crystal's error per GPa can be many times that; none of those tests used our PAW files with 4f in the core."}, "notes": ["With 4f held in the core, the band edges are those of the other electrons, and the real crystal may have a 4f level between them.", "The remaining notes are on the crystal's structure and ground state.", "Ho is calculated as trivalent, with its 4f electrons held in the core, so their moment and levels are left out. Its PAW file is pslibrary's, regenerated with an added f projector that was set by agreement with VASP.", "The gap in r²SCAN is usually too narrow, but the 4f levels that are left out, above all Pr's and Tb's, can really lie inside a wide gap, and make the real one narrower still."], "caution": "Some of these results are doubtful; see the notes after them.", "structure": {"cell": {"a": 5.902, "c": 7.51}, "sites": [["K", "1a", 0, 0, 0], ["K", "2d", "1/3", "2/3", 0.3182], ["Ho", "1b", 0, 0, 0.5], ["V", "2d", "1/3", "2/3", 0.7599], ["O", "2d", "1/3", "2/3", 0.9789], ["O", "6i", 0.1746, 0.8254, 0.6779]], "relaxed_in": "r²SCAN", "starting_structure": "a calculated one from the Open Quantum Materials Database"}, "values": {"gap_slope_with_pressure_meV_per_GPa": 8.4, "gap_slope_with_log_volume_eV": -0.42, "least_direct_gap_slope_with_log_volume_eV": -0.4, "hydrostatic_bulk_modulus_GPa": 49.4}, "ground_state": {"method": "r²SCAN", "program": "our DFT code", "energy_above_hull_meV_per_atom": 0, "band_gap_eV": 3.8, "magnetic_order_without_4f_moments": "none"}, "notes_on_the_results": {"notes": ["With 2% less and more volume (steps of 0.02 in ln V), and the shape and atoms relaxed, the pressure changes by +1.04 and −0.94 GPa, which is a bulk modulus of 49.4 GPa. Each 1% of volume changes a by 0.27% and c by 0.47%.", "The r²SCAN gap changes by +9 meV when squeezed and by −7 meV when stretched, so dE/d ln V is −0.42 eV and dE/dP is 8.4 meV per GPa.", "The least direct gap changes by +9 meV when squeezed and by −7 meV when stretched, so its dE/d ln V is −0.40 eV and its dE/dP is 8.0 meV per GPa.", "A slope of under 1 eV in the volume is within the method's error, so even its sign is unsure."]}, "run_times": {"this_property": ["Our DFT code, r²SCAN relaxation in a fixed cell, 7 runs (14 atoms, 240 k-points): from 10 s (1 step) to 23 s (6 steps) on 16 vCPUs (AMD EPYC), summing to 97 s.", "Our DFT code, r²SCAN single point with band energies, 3 runs (14 atoms, 48 k-points, bands at 36 k-points): 13 to 15 s each on 4 vCPUs (AMD EPYC), summing to 42 s.", "Together these used 29 vCPU-minutes."]}}